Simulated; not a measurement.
{"formula": "Sr3Ni4Sb4", "space_group": "I-43m", "property": "relaxed structure and formation energy", "method": {"name": "r²SCAN", "program": "dft", "known_error": "On compounds other than oxides and halides in our tests, it missed measured formation enthalpies by 0.06 eV per atom and volumes by 1.6% on average. Its competing phases and elements may have used any of our builds. Put on one zero, their energies agreed within 0.13 meV per atom in nine of ten, but about one magnetic run in fifty ended in another state."}, "notes": ["A learned potential took the relaxation's first steps, and DFT finished it. No distortion of lower symmetry was looked for, except any that an order of spins or orbitals brings, so the crystal may be unstable against one.", "The values with spin–orbit coupling rest on a further run, with no atom moved. All the others leave it out.", "The hull is built from a list of measured and predicted phases of these elements, in the same method. Most of those were relaxed by a learned potential and then loosely by DFT, which in a few left the potential's cell as it was.", "In our tests the cohesive energies of 22 transition metals missed by 0.4 eV per atom on average, and a compound carries its elements' errors in proportion.", "The states at the Fermi level are averaged over about 0.1 eV.", "Our list of phases has no other structure of this formula, so none was compared."], "values": {"formation_energy_eV_per_atom": -0.59, "energy_above_hull_meV_per_atom": 98, "cohesive_energy_eV_per_atom": 3.7, "band_gap_eV": 0.0, "states_at_fermi_level_per_eV_per_atom": 0.58, "unenhanced_sommerfeld_coefficient_mJ_per_K2_per_mol_of_atoms": 1.37, "density_g_per_cm3": 6.55, "volume_Å3_per_atom": 22.7, "magnetic_order": "none", "formation_energy_with_spin_orbit_eV_per_atom": -0.589, "band_gap_with_spin_orbit_eV": 0.0, "states_at_fermi_level_with_spin_orbit_per_eV_per_atom": 0.57, "dimensions_of_bonding": 3, "is_polar": false, "nearest_neighbours_Å": {"Ni–Sb": 2.52, "Sr–Sb": 3.25}, "neighbours": {"Sr": "8 Sb (4 at 3.25 and 4 at 3.82 Å), 4 Ni at 3.28 Å and 4 Sr at 3.97 Å", "Ni": "4 Sb (1 at 2.52 and 3 at 2.59 Å), 3 Ni at 2.92 Å and 3 Sr at 3.28 Å", "Sb": "4 Ni (1 at 2.52 and 3 at 2.59 Å) and 6 Sr (3 at 3.25 and 3 at 3.82 Å)"}, "lowest_mixture_of_other_formulas": [{"formula": "Sr5Sb4", "space_group": "Cmce", "share_of_atoms": 0.491, "formation_energy_eV_per_atom": -1.251, "structure_is_by_analogy": true}, {"formula": "NiSb", "space_group": "P6_3/mmc", "share_of_atoms": 0.291, "formation_energy_eV_per_atom": -0.255, "structure_is_from": "the Materials Project"}, {"formula": "Ni", "share_of_atoms": 0.218}], "energy_above_that_mixture_meV_per_atom": 98}, "structure": {"cell": {"a": 7.934}, "sites": [["Sr", "6b", 0, 0.5, 0.5], ["Ni", "8c", 0.13, 0.13, 0.13], ["Sb", "8c", 0.3134, 0.3134, 0.3134]], "relaxed_in": "r²SCAN", "before_relaxation": {"source": "a calculated one from the Alexandria database", "space_group": "I-43m", "cell": {"a": 7.986}, "sites": [["Sr", "6b", 0, 0.5, 0.5], ["Ni", "8c", 0.1297, 0.1297, 0.1297], ["Sb", "8c", 0.3127, 0.3127, 0.3127]]}}, "notes_on_the_results": {"notes": ["The formation energy is relative to fcc Sr (ferromagnetic in r²SCAN, unlike the real metal; the moments lower that metal by about 8 meV per Sr atom), ferromagnetic fcc Ni and rhombohedral Sb.", "No lower state came from starting with parallel or opposed spins."]}, "run_times": {"relaxation_and_ground_state": ["The learned potential PET-OMat, first guess at the structure, which DFT may not use (11 atoms): 6 s on 4 vCPUs (AMD EPYC).", "r²SCAN single point, 8 runs (11 atoms): from 16 s (5×5×5 k-mesh, light settings) to 52 s (5×5×5 k-mesh, spin-polarised, light settings) on 4 vCPUs (Intel Xeon), summing to 3.6 min.", "r²SCAN single point, 4 runs (22 atoms, 108 k-points, spin-polarised, light settings): 12 to 70 s each on 16 vCPUs, summing to 2.4 min.", "r²SCAN relaxation (11 atoms, 6×6×6 k-mesh, 4 steps): 34 s on 4 vCPUs (Intel Xeon).", "r²SCAN single point with band energies (11 atoms, 6×6×6 k-mesh, bands at 50 k-points): 57 s on 4 vCPUs (Intel Xeon).", "r²SCAN single point with density of states (11 atoms, 5×5×5 k-mesh, 10×10×10 k-mesh for the density of states): 43 s on 4 vCPUs (Intel Xeon).", "r²SCAN+SOC single point with density of states (11 atoms, 5×5×5 k-mesh, 10×10×10 k-mesh for the density of states): 38 s on 16 vCPUs (Intel Xeon).", "Together these used 72 vCPU-minutes."]}}